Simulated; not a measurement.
{"formula": "Pd3In2Sb2", "space_group": "P2_1/c", "property": "orbital make-up of the electronic states", "method": {"name": "r²SCAN, with Löwdin's projections of the states", "program": "our DFT code", "known_error": "In our tests on 61 crystals, our DFT code and VASP agreed within 0.05 eV on a centre and 1 point on a share nine times in ten, but another choice of orbitals often changes a share by 10 to 60% of itself, and typically moves a centre by 0.1 eV, or by 0.3 for an early metal's d and 0.7 for a metal's p."}, "notes": ["Our DFT code projects the states on free atoms' orbitals, made orthogonal by Löwdin's method, and our own script averages over energy, so counts and shares are approximate.", "A shell's centre is the mean energy of the middle 80% of its filled states, over all its element's atoms, and its marks are the means around their 10% and 90% points. Its count includes its share of the bonds, so a formally empty shell has one too.", "Energies are from the Fermi level, and states are counted down to −12 eV, or −17 for In 5s, In 5p, Sb 5s and Sb 5p. A shell may have gaps between its marks, so its centre is a mean and needn't be a level. Weight in a distant band can pull a mark far out, and the centre too.", "Densities of states are of both spins, and are converged to about 5%, except beside narrow peaks and in dips. Those at the Fermi level are averaged over about 0.1 eV, so beside a steep edge they take in its tail.", "The rest of the states lies in shells that aren't named, such as most elements' outer s, or in no orbital, as between the atoms. Most metals' empty p shells aren't projected on, so their neighbours' counts and shares take in part of that weight.", "These states are calculated without spin–orbit coupling, which would split In 5p and Sb 5p."], "caution": "The crystal's structure or ground state is in some doubt; see the notes after the results.", "values": {"filled_shells": {"Pd 4d": {"electrons_per_atom": 9.3, "centre_eV": -3.44, "lower_mark_eV": -4.9, "upper_mark_eV": -2.0}, "In 5s": {"electrons_per_atom": 1.3, "centre_eV": -5.23, "lower_mark_eV": -7.1, "upper_mark_eV": -1.3}, "In 5p": {"electrons_per_atom": 1.8, "centre_eV": -3.07, "lower_mark_eV": null, "upper_mark_eV": -0.5}, "Sb 5s": {"electrons_per_atom": 1.7, "centre_eV": -9.37, "lower_mark_eV": -10.8, "upper_mark_eV": -3.4}, "Sb 5p": {"electrons_per_atom": 3.2, "centre_eV": -3.06, "lower_mark_eV": -5.7, "upper_mark_eV": -0.5}}, "states_at_the_fermi_level_per_eV_per_atom": 0.31, "mean_states_per_eV_per_atom_in_ranges_from_the_fermi_level": {"−1.5 to 0 eV": 0.49, "−0.3 to 0 eV": 0.45, "0 to 0.3 eV": 0.31, "0 to 1.5 eV": 0.35}, "shares_at_the_fermi_level_percent": {"Sb 5p": 40, "Pd 4d": 23, "In 5p": 21, "In 5s": 7, "Sb 5s": 3, "the rest": 5}, "states_at_the_fermi_level_per_eV_per_atom_of_its_element": {"Pd 4d": 0.17, "In 5s": 0.079, "In 5p": 0.23, "Sb 5s": 0.031, "Sb 5p": 0.44}}, "structure": {"cell": {"a": 6.852, "b": 7.146, "c": 6.83, "beta": 113.23}, "sites": [["Pd", "2a", 0, 0, 0], ["Pd", "4e", 0.2729, 0.0003, 0.7759], ["In", "4e", 0.1385, 0.6647, 0.8874], ["Sb", "4e", 0.3704, 0.169, 0.1628]], "relaxed_in": "r²SCAN", "starting_structure": "a calculated one from the Alexandria database"}, "ground_state": {"method": "r²SCAN", "program": "our DFT code", "energy_above_hull_meV_per_atom": 78, "magnetic_order": "none"}, "notes_on_the_results": {"notes": ["Part of In 5p lies far down, among the s bands, which pull its lower mark down to −7.8 eV, so that isn't given as a value.", "Within 1.5 eV of the Fermi level the density of states, per eV and atom and averaged over about 0.1 eV, is highest (0.59) at −0.75 eV. Within 1.5 eV of the Fermi level it is lowest (0.29) at +0.05 eV.", "The remaining notes are on the crystal's structure and ground state.", "The crystal's relaxation moved far from the starting structure."]}, "run_times": {"this_property": ["Our DFT code, r²SCAN single point with density of states (14 atoms, 180 k-points, 1,089-point k-mesh for the density of states): 78 s on 16 vCPUs (Intel Xeon)."]}}